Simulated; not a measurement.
{"formula": "EuBrCl", "space_group": "Pnma", "property": "effective masses", "method": {"name": "r²SCAN+rVV10 without spin–orbit coupling or phonons, as the bare bands' conductivity masses, averaged over each edge's carriers at 300 K", "program": "The DFT code and BoltzTraP2 26.3.1", "known_error": "We have no test on magnets or on bands as narrow as its holes', whose masses depend strongly on the functional, and whose real carriers often hop as small polarons."}, "notes": ["A carrier's mass is the harmonic mean over directions.", "The distance to the next band is the least at one k-point, among the states within 0.1 eV of the edge.", "A density-of-states mass is that of one band with both spins which would hold as many carriers.", "Spin–orbit coupling on its heavy atoms can change the masses markedly.", "Spin–orbit coupling splits a degenerate valence top, and can make the holes' density-of-states mass lighter.", "The moments are held in their order, which a real crystal may have lost at 300 K. Another order, even of nearly the same energy, can halve or double a heavy mass.", "Values are capped at 50 mₑ. A heavier mass is only rough, and the interpolation's noise can make it far too light.", "r²SCAN+rVV10 puts europium's filled 4f states too high, so the holes here may be theirs where a real crystal's aren't.", "Coordinates of k are in the reciprocal axes of the conventional cell.", "The remaining notes are on the crystal's structure and ground state.", "r²SCAN can make the volume of a compound of divalent Eu 5% too small.", "r²SCAN puts europium's filled 4f states too high, so the real gap may be much wider than r²SCAN's.", "r²SCAN+rVV10 can choose the wrong magnetic order, or give one to a crystal that really has none."], "caution": "Some of these results are doubtful; see the notes after them.", "values": {"electron_mass_mₑ": 0.62, "electron_masses_by_direction_mₑ": {"along a": 0.58, "along b": 0.63, "along c": 0.64}, "electron_density_of_states_mass_mₑ": 0.38, "effective_density_of_conduction_states_at_300_K_per_cm3": 5.9e+18, "conduction_bottom_at": "Γ", "distance_to_the_next_conduction_band_of_its_spin_eV": 0.54, "distance_to_the_conduction_bottom_of_the_other_spin_eV": 0.47, "hole_mass_mₑ": "over 50", "hole_masses_by_direction_mₑ": {"along b": "over 50", "along c": "over 50", "along a": "over 50"}, "hole_density_of_states_mass_mₑ": 46, "effective_density_of_valence_states_at_300_K_per_cm3": 7.9e+21, "valence_top_at": "zone-boundary point k = (0.5, 0, 0)", "distance_to_the_next_valence_band_of_its_spin_eV": 0.0, "distance_to_the_valence_top_of_the_other_spin_eV": "over 3"}, "structure": {"cell": {"a": 7.756, "b": 4.491, "c": 9.027}, "sites": [["Eu", "4c", 0.2328, 0.25, 0.126], ["Br", "4c", 0.4723, 0.25, 0.8319], ["Cl", "4c", 0.356, 0.25, 0.4338]], "relaxed_in": "r²SCAN+rVV10", "starting_structure": "a calculated one from the Materials Project"}, "ground_state": {"method": "r²SCAN+rVV10", "program": "dft", "energy_above_hull_meV_per_atom": 0, "magnetic_order": "ferromagnetic"}, "notes_on_the_results": {"notes": ["Holes, whose edge lies at the zone-boundary point k = (0.5, 0, 0): 150 mₑ along b, 250 along c and 410 along a, with a harmonic mean of 220. Their density-of-states mass, that of one band with both spins which would hold as many carriers as all their valleys do, is 46.2 mₑ. Two bands of one spin meet at the edge, to within 5 meV. The other spin's edge lies about 3.46 eV lower.", "The gap of these bands, 1.15 eV, is well under HSE06's, 3.25, so their edges may be other states than the real ones, or have other shapes.", "The interpolation failed our checks on a uniform k-mesh of 168 points, so these masses are from one of 480, with any finer points near the band edges.", "A check of the slopes at some points suggests that the interpolation makes the holes about 11% too heavy."]}, "run_times": {"this_property": ["r²SCAN+rVV10 single point with band energies, 12 runs (12 atoms, 160 k-points, spin-polarised): from 13 s (bands at 1 k-point) to 89 s (bands at 320 k-points) on 16 vCPUs, summing to 7.0 min.", "BoltzTraP2, band interpolation and Boltzmann transport, 2 runs (12 atoms, 30 bands): 9 s (178 irreducible k-points) and 12 s (456 irreducible k-points) on 4 vCPUs (AMD EPYC).", "Together these used 1.9 vCPU-hours."]}}